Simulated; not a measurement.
{"formula": "BaSr2GaO4F", "space_group": "I4/mcm", "property": "point defect", "of": {"defect": "Si on Ga's site"}, "method": {"name": "r²SCAN supercell at one k-point, searched from several starting structures in PBEsol, corrected for its size, and set against HSE06's band edges", "program": "VASP 6.6.1, with our DFT code for the band edges and the permittivity, and pydefect 0.10.1 for the correction", "known_error": "Twenty donors' levels were 0.15 eV from measured ones on average, but the seven deeper than 0.1 eV were 0.4 off and the worst 1.4; formation energies were 0.5 eV off for Schottky and Frenkel pairs, nearly all in halides, and a like calculation of neutral oxygen vacancies was 0.8 eV off."}, "notes": ["Charges from +1 to −1 were calculated, in a supercell of 72 atoms whose images lie 9.8 Å apart. There, at one mean-value k-point, away from Γ, VASP relaxed ten defect structures with PBEsol, and then, with r²SCAN, the best at each charge that the defect held. A relaxation stops, often at its first step in the second functional, once it is predicted to gain under 4 meV more in the first or 8 meV in the second, and that gain is counted. One that runs out of steps may have up to 50 meV left. The size correction (after Kumagai and Oba) uses a static permittivity of 13.5 to 14.7 by axis.", "The remaining notes are on the crystal's structure and ground state.", "The gap in r²SCAN is typically 20 to 30% too narrow, by our tests."], "caution": "Some of these results are doubtful; see the notes after them.", "values": {"host_band_gap_eV": 5.73, "stable_charges": [1, 0], "further_charges_may_be_stable": true, "transition_levels": [{"charges": "+1/0", "above_valence_band_eV": null, "below_conduction_band_eV": null}], "formation_energy_with_fermi_level_at_valence_band_top_eV": {"+1": -3.19, "0": null}, "formation_energy_with_fermi_level_in_mid_gap_eV": -0.32, "growth_for_these_energies": {"favours_the_defect": "most", "chemical_potentials_from_elements_at_0_K_eV": {"Si": -3.12, "Ga": -0.22}, "in_equilibrium_with": ["solid BaF₂ from the Materials Project", "solid BaGa₄ from the Materials Project", "solid SrF₂ from the Materials Project", "solid SrO from the Materials Project", "solid BaSrSiO₄ (structure by analogy)"]}, "unpaired_electrons": {"+1": 0, "0": 1}}, "structure": {"cell": {"a": 6.904, "c": 11.427}, "sites": [["Ba", "4a", 0, 0, 0.25], ["Sr", "8h", 0.1676, 0.6676, 0], ["Ga", "4b", 0, 0.5, 0.25], ["O", "16l", 0.1432, 0.6432, 0.3577], ["F", "4c", 0, 0, 0]], "relaxed_in": "r²SCAN", "starting_structure": "a calculated one from the Materials Cloud three-dimensional crystals database, as copied in the data set Massive Atomic Diversity"}, "ground_state": {"method": "r²SCAN", "program": "our DFT code", "energy_above_hull_meV_per_atom": 0, "magnetic_order": "none"}, "notes_on_the_results": {"notes": ["Aligned by the mean electrostatic potential, HSE06's valence-band top lies 0.79 eV below r²SCAN's, and its conduction-band bottom 0.20 eV above r²SCAN's, whose gap is 4.75 eV with the supercell's settings. Unless it is said below, a deep level stays put while those edges move, so its depth changes by that edge's shift.", "It isn't known whether the defect can turn negative.", "At a charge of +1, it has 4 O at 1.65 Å, where Ga had 4 O at 1.86 Å. At a charge of 0 the defect has the localised electron. 34% of its orbital is on one Ga, with 42% in all on three O nearby. The Ga's 4 bonds to O, of 1.87 Å, lengthen by between 0.09 and 0.19 Å. The Ga moves 0.24 Å relative to those neighbours.", "The following capture's numbers are only for information, and aren't settled, since the energy of one of its two charges isn't. At a charge of 0 the defect can capture a hole from the valence-band top, which frees 5.06 eV. The atoms then move, by 3.1 amu^½ Å in mass-weighted distance, and give 1.83 eV to phonons, so the emission peaks at 3.23 eV. Of that relaxation, 0.35 eV is the correction for the cell's size, mostly for the ions' polarisation beyond it. The motion and its forces are only those within the cell. By the forces that set off that motion, the phonons' mean energy is 53 meV, and so the Huang–Rhys factor is 34. That makes the band 0.74 eV wide at half its height in the cold, and 0.84 eV at 300 K. The two states' parabolas cross 1.4 eV up, which is the classical barrier to capture without light. Any error in HSE06's gap passes into these energies.", "At a charge of 0 the electron is loosely trapped. In our tests such ones came out up to 1.1 eV deeper than in HSE06, so that charge's energy and levels aren't settled.", "These numbers aren't settled, and are only for information. With the Fermi level at the valence-band top, the formation energy came out at 1.87 eV at a charge of 0. A localised carrier's energy is from an orbital of the distorted cell without it, and moves with its band edge from r²SCAN to HSE06. Counted from the valence-band top, the runs put the level (+1/0) at 5.06 eV.", "With the Fermi level at the valence-band top, the formation energy is 8.64 eV at a charge of −1. By these runs that charge is never stable, and in a larger cell the defect may not keep it.", "F₂ and O₂ are taken as no richer than at 1000 K and 1 bar, and all else is at 0 K. With the Fermi level less than 3.19 eV above the valence-band top its energy is below zero, so it would form until it had pushed the Fermi level back.", "Only the nearest neighbours are listed, so longer bonds may be left out. HSE06 often makes so wide a gap too narrow, by a few tenths of an eV or, in the widest, by over 2 eV, so levels may lie further from one edge or both than is given, and one just inside the true gap may be missed. The edges' error also passes into the formation energies of charged states, and of those with a shallow or localised carrier."]}, "run_times": {"this_property": ["Our DFT code, r²SCAN single point (18 atoms, 32 k-points): 5 s on 4 vCPUs (Intel Xeon 6975P-C).", "Our DFT code, HSE06 single point with band energies (18 atoms, 3×3×3 k-mesh, bands at 1 k-point): 40 s on 16 vCPUs (AMD EPYC).", "Our DFT code, r²SCAN single point with band energies (18 atoms, 75 k-points, bands at 4 k-points): 12 s on 4 vCPUs (AMD EPYC).", "Our DFT code, r²SCAN DFPT Γ-point phonons, permittivity and Born charges with their ground state (18 atoms, 32 k-points, further k-points of its own for the field's response): 28 s on 16 vCPUs (AMD EPYC).", "pydefect, finite-size charge corrections, 15 runs: 2 to 3 s each on 4 vCPUs, summing to 32 s.", "Its runs, timed or not, include those on the perfect crystal, and any on an element, but not those behind its hull of competing phases."]}}